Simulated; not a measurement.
{"formula": "Ba4PBr2Cl", "space_group": "P2/m", "property": "band gap", "method": {"name": "HSE06, without phonons or spin–orbit coupling", "program": "dft", "known_error": "In our tests HSE06 closed several narrow gaps, of up to 0.3 eV, and an optical one of 0.75 eV. A zero can also be false where the real crystal has a lower symmetry."}, "notes": ["The calculation keeps the crystal's symmetry, so it could miss a gap that needs orbitals or charges to order, or atoms to pair."], "values": {"band_gap_eV": 0.0}, "structure": {"cell": {"a": 7.845, "b": 4.599, "c": 8.096, "beta": 109.3}, "sites": [["Ba", "2m", 0.2471, 0, 0.7699], ["Ba", "2n", 0.2344, 0.5, 0.2257], ["P", "1a", 0, 0, 0], ["Br", "1f", 0, 0.5, 0.5], ["Br", "1g", 0.5, 0, 0.5], ["Cl", "1e", 0.5, 0.5, 0]], "relaxed_in": "r²SCAN+rVV10", "starting_structure": "a calculated one from the Alexandria database"}, "ground_state": {"method": "r²SCAN+rVV10", "program": "dft", "energy_above_hull_meV_per_atom": 29, "band_gap_eV": 0.0, "magnetic_order": "none"}, "run_times": {"this_property": ["HSE06 single point with band energies (8 atoms, 54 k-points, bands at 10 k-points): 38 s on 16 vCPUs (Intel Xeon)."]}}